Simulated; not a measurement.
{"formula": "HoErCF2", "space_group": "P3m1", "property": "effective masses", "method": {"name": "r²SCAN without spin–orbit coupling or phonons, as the bare bands' conductivity masses, averaged over each edge's carriers at 300 K", "program": "Our DFT code and BoltzTraP2 26.3.1", "known_error": "We have no test with 4f electrons in the core, and in our tests against HSE06 with spin–orbit coupling, r²SCAN's mean masses were 8% off for the electrons of 12 semiconductors and 13% off for the holes of nine, which were mostly too light."}, "notes": ["A carrier's mass is the harmonic mean over directions.", "The distance to the next band is the least at one k-point, among the states within 0.1 eV of the edge.", "Real 4f levels, which are left out, can lie within the gap, and then take the place of a band edge.", "The remaining notes are on the crystal's structure and ground state.", "Ho and Er are calculated as trivalent, with their 4f electrons held in the core, so those moments and levels are left out. Their PAW files are pslibrary's, regenerated with an added f projector that was set by agreement with VASP.", "The gap in r²SCAN is typically 20 to 30% too narrow, by our tests."], "values": {"electron_mass_mₑ": 0.54, "electron_masses_by_direction_mₑ": {"in the ab plane": 0.46, "along c": 0.86}, "electron_density_of_states_mass_mₑ": 1.3, "effective_density_of_conduction_states_at_300_K_per_cm3": 3.9e+19, "conduction_bottom_at": "M", "distance_to_the_next_conduction_band_eV": 3.09, "hole_mass_mₑ": 2.3, "hole_masses_by_direction_mₑ": {"in the ab plane": 1.6, "along c": 16}, "hole_density_of_states_mass_mₑ": 7.9, "effective_density_of_valence_states_at_300_K_per_cm3": 5.6e+20, "valence_top_at": "A", "distance_to_the_next_valence_band_eV": 0.0}, "structure": {"cell": {"a": 3.622, "c": 6.234}, "sites": [["Ho", "1a", 0, 0, 0], ["Er", "1b", "1/3", "2/3", 0.4282], ["C", "1c", "2/3", "1/3", 0.2144], ["F", "1a", 0, 0, 0.5988], ["F", "1b", "1/3", "2/3", 0.8242]], "relaxed_in": "r²SCAN", "starting_structure": "a calculated one from the Open Quantum Materials Database"}, "ground_state": {"method": "r²SCAN", "program": "our DFT code", "energy_above_hull_meV_per_atom": 0, "magnetic_order_without_4f_moments": "none"}, "notes_on_the_results": {"notes": ["Two bands meet at the valence top, to within 5 meV."]}, "run_times": {"this_property": ["Our DFT code, r²SCAN single point with band energies, 6 runs (5 atoms, 196 k-points): from 3 s (bands at 1 k-point) to 8 s (bands at 320 k-points) on 4 vCPUs (Intel Xeon), summing to 40 s.", "BoltzTraP2, band interpolation and Boltzmann transport (5 atoms, 3 bands, 609 irreducible k-points): 12 s on 4 vCPUs (AMD EPYC).", "Together these used 3.5 vCPU-minutes."]}}